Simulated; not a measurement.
{"formula": "C14H16Ag2F6N6O8S2", "space_group": "C2/m", "property": "band gap under pressure", "method": {"name": "r²SCAN+rVV10, from cells of slightly less and more volume with the shape and atoms relaxed, at 0 K", "program": "dft", "known_error": "In our tests of r²SCAN on nine mostly stiff crystals without moments, the gap's dE/d ln V was on average 1.0 eV from the measured one and its dE/dP 7 meV per GPa, though a soft crystal's error per GPa can be many times that."}, "notes": ["Its molecules, chains or layers are only weakly bound to one another, so the modulus, and any slope per GPa, is rough.", "The remaining notes are on the crystal's structure and ground state.", "r²SCAN+rVV10 puts Cu's and Ag's filled d levels too high, so such a compound's gap is typically 0.6 to 1.1 eV too narrow, and can close."], "caution": "Some of these results are doubtful; see the notes after them.", "values": {"gap_slope_with_pressure_meV_per_GPa": -30.7, "gap_slope_with_log_volume_eV": 0.51, "least_direct_gap_slope_with_log_volume_eV": 0.43, "hydrostatic_bulk_modulus_GPa": 16.8}, "structure": {"cell": {"a": 18.407, "b": 7.132, "c": 8.982, "beta": 99.8}, "sites": [["Ag", "4i", 0.173, 0, 0.3019], ["C", "4i", -0.0031, 0, 0.8507], ["C", "4i", 0.0639, 0, 0.9485], ["C", "4i", 0.3668, 0, 0.0829], ["C", "8j", 0.1167, 0.403, 0.3247], ["C", "8j", 0.242, 0.4028, 0.3416], ["O", "4i", 0.0853, 0, 0.5062], ["O", "4i", 0.3207, 0, 0.3401], ["O", "8j", 0.0657, 0.3283, 0.6777], ["N", "4i", 0.067, 0, 0.0978], ["N", "8j", 0.1793, 0.3057, 0.3314], ["H", "4i", -0.0063, 0, 0.729], ["H", "4i", 0.1156, 0, 0.906], ["H", "8j", 0.0655, 0.326, 0.3191], ["H", "8j", 0.0744, 0.1092, 0.5633], ["H", "8j", 0.2073, 0.1764, 0.6505], ["S", "4i", 0.3918, 0, 0.2907], ["F", "4i", 0.4273, 0, 0.019], ["F", "8j", 0.1734, 0.3482, 0.965]], "relaxed_in": "r²SCAN+rVV10", "starting_structure": "a measured one from the Crystallography Open Database"}, "ground_state": {"method": "r²SCAN+rVV10", "program": "dft", "energy_above_hull_meV_per_atom": 299, "band_gap_eV": 1.72, "magnetic_order": "none"}, "notes_on_the_results": {"notes": ["With 2% less and more volume (steps of 0.02 in ln V), and the shape and atoms relaxed, the pressure changes by +0.36 and −0.31 GPa, which is a bulk modulus of 16.8 GPa. Each 1% of volume changes a by 0.44%, b by 0.10% and c by 0.56%, and the angles too.", "The r²SCAN+rVV10 gap changes by −10 meV when squeezed and by +10 meV when stretched, so dE/d ln V is 0.51 eV and dE/dP is −30.7 meV per GPa.", "The least direct gap changes by −8 meV when squeezed and by +9 meV when stretched, so its dE/d ln V is 0.43 eV and its dE/dP is −25.6 meV per GPa.", "Its elastic constants didn't settle whether the structure is mechanically stable, and these results are for it with its symmetry kept.", "A slope of under 1 eV in the volume is within the method's error, so even its sign is unsure.", "The remaining notes are on the crystal's structure and ground state.", "Its volume ends 8% smaller than in the measured structure from which it began. The calculation leaves out thermal and zero-point expansion."]}, "run_times": {"this_property": ["r²SCAN+rVV10 relaxation in a fixed cell, 9 runs (54 atoms, 72 k-points): from 21 s (1 step) to 85 s (10 steps) on 16 vCPUs, summing to 9.1 min.", "r²SCAN+rVV10 single point with band energies, 3 runs (54 atoms, bands at 26 k-points): from 15 s (16 k-points) to 21 s (24 k-points) on 16 vCPUs, summing to 53 s.", "Together these used 2.7 vCPU-hours."]}}